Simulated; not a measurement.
{"formula": "La2YHfAs4", "space_group": "P2/m", "property": "surface energy and work function", "of": {"face": "(1 1 1)", "termination": "As, with La2YHfAs2 at 0.14 Å beneath it as cut"}, "method": {"name": "r²SCAN+rVV10 on a slab", "program": "dft", "known_error": "In our r²SCAN tests, work functions were 0.2 eV too low on average and up to 0.7 (37 faces of 16 crystals), and five elements' mean surface energies within 21% of measurement; compounds' are untested."}, "notes": ["The surface stress is rough: in our test on one face of a metal, it went from 0.8 to 1.9 N/m with the mesh and the thickness.", "The cut breaks 5.8 La–As (2.99 to 3.07 Å), 2.9 Hf–As (2.80 Å) and 2.9 Y–As (2.88 Å) bonds per nm², for the two new faces together.", "The slab is bare and stoichiometric. A learned potential (PET-OMat) chose its cut and starting positions, from which r²SCAN+rVV10 relaxed it. A reconstruction may have been missed, and no other thickness was tried.", "The values leave out spin–orbit coupling."], "caution": "Some of these results are doubtful; see the notes after them.", "structure": {"cell": {"a": 7.157, "b": 4.124, "c": 7.212, "beta": 109.13}, "sites": [["La", "1a", 0, 0, 0], ["La", "1e", 0.5, 0.5, 0], ["Y", "1f", 0, 0.5, 0.5], ["Hf", "1g", 0.5, 0, 0.5], ["As", "2m", 0.2531, 0, 0.7279], ["As", "2n", 0.2687, 0.5, 0.2779]], "relaxed_in": "r²SCAN+rVV10", "starting_structure": "a calculated one from the Alexandria database", "slab": {"atoms": 32, "thickness_A": 11.7, "surface_cell": {"a": 8.26, "b": 8.31, "gamma": 89.9}}}, "values": {"surface_energy_J_per_m2": 0.84, "work_function_eV": 3.41, "tensile_surface_stress_averaged_over_directions_N_per_m": 1.4, "outer_atoms_move_out_from_slab_middle_A": {"As": 0.0}}, "ground_state": {"method": "r²SCAN+rVV10", "program": "dft", "energy_above_hull_meV_per_atom": 20, "magnetic_order": "none"}, "notes_on_the_results": {"notes": ["Those differ slightly, which adds to the error of any difference between the runs, and can by itself fail a check."]}, "run_times": {"this_property": ["The learned potential PET-OMat, first guess at the structure, which DFT may not use (8 atoms): 12 s on 4 vCPUs (AMD EPYC).", "The learned potential PET-OMat, screening and relaxations of candidate slabs, 3 runs (at most 112 atoms): from 29 s (1 face) to 88 s (13 faces) on 16 vCPUs (Intel Xeon), summing to 2.6 min.", "r²SCAN+rVV10 relaxation in a fixed cell, 3 runs (cell with vacuum): from 39 s (32 atoms, 25 k-points, 4 steps) to 54 s (24 atoms, 45 k-points, 4 steps) on 16 vCPUs, summing to 2.3 min.", "r²SCAN+rVV10 single point, 5 runs: from 19 s (8 atoms, 1,127 k-points) to 75 s (32 atoms, 49 k-points, cell with vacuum) on 16 vCPUs, summing to 4.2 min.", "r²SCAN+rVV10 single point (32 atoms, 56 k-points, cell with vacuum): 6.8 min on 16 vCPUs (Intel Xeon).", "Together these used 4.2 vCPU-hours.", "These runs were for 3 cuts of its faces together."]}}